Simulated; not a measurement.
{"formula": "TmAgTe2", "space_group": "P-42_1m", "property": "large polarons", "method": {"name": "r²SCAN+rVV10, by Fröhlich's model and Feynman's solution of it, from the band masses, the Born charges and the vibrations at Γ, with the response to a field in r²SCAN", "program": "our DFT code", "known_error": "In our tests on six simple semiconductors and halides, the electrons' coupling lay within 20% of the value that follows from measurements in five (listed by Devreese, arXiv:cond-mat/0004497) and was half of it in CuCl (whose measured phonon we took from memory), and holes, edges of d or f bands and compounds of Pb, Bi or Po weren't tested; none of those tests used our PAW files with 4f in the core."}, "notes": ["Spin–orbit coupling is left out. Where an edge is made of the levels of Te, other than s levels, it can change that carrier's mass severalfold, and the other values change with the mass.", "With 4f held in the core, the band edges are those of the other electrons, and the real crystal may have a 4f level between them.", "Masses are in electron masses, at the polar phonons' energy from each band edge, and α is the Fröhlich coupling. The model leaves out short-range forces, which can trap a carrier whatever its α.", "Here k is in the reciprocal vectors of the cell that is given.", "The remaining notes are on the crystal's structure and ground state.", "Tm is calculated as trivalent, with its 4f electrons held in the core, so their moment and levels are left out. Its PAW file is pslibrary's, regenerated with an added f projector that was set by agreement with VASP.", "Tm's empty 4f level may really lie below the conduction band, and narrow the gap.", "r²SCAN+rVV10 puts Cu's and Ag's filled d levels too high, so such a compound's gap is typically 0.6 to 1.1 eV too narrow, and can close.", "The ground state's values with spin–orbit coupling are our DFT code's without it, plus the changes that VASP finds in r²SCAN, since our DFT code can't add it with our PAW files that hold 4f electrons in the core."], "caution": "Some of these results are doubtful; see the notes after them.", "values": {"electron_frohlich_coupling": 0.755, "electron_polaron_binding_meV": 14, "electron_polaron_mass_m_e": 0.4, "hole_frohlich_coupling": 0.78, "hole_polaron_binding_meV": 14, "hole_polaron_mass_m_e": 0.45, "mean_longitudinal_polar_phonon_meV": 18}, "structure": {"cell": {"a": 7.041, "c": 4.57}, "sites": [["Ag", "2a", 0, 0, 0], ["Tm", "2c", 0, 0.5, 0.1973], ["Te", "4e", 0.2023, 0.7023, 0.7096]], "relaxed_in": "r²SCAN+rVV10", "starting_structure": "a calculated one from the Materials Project"}, "ground_state": {"method": "r²SCAN+rVV10", "program": "our DFT code", "energy_above_hull_meV_per_atom": 0, "magnetic_order_without_4f_moments": "none"}, "repeats": [{"of": "large polarons", "report": ["Large polarons: repeated with the electronic permittivity and Born charges from finite fields in VASP with r²SCAN+rVV10, and the bands from VASP, at its own edges.", "ε∞ is 9.93 and ε₀ is 17.5, and 1/ε∞ − 1/ε₀, as a mean over directions, is 0.0437. The longitudinal polar modes that screen most lie between 16 and 21 meV.", "Electrons, at a point near k = (0, 0, 0.06): the conductivity mass is 0.34, and α uses ⟨√m⟩² = 0.37. With a mean phonon of 18 meV, α is 0.75 and the length √(ħ/2mω) is 24.1 Å. The polaron is bound by 13.3 meV, and its mass is 0.39. With the band's anisotropy, the coupling is taken to add to the mass as α = 0.83 would in a round band.", "Holes, at Γ: the conductivity mass is 0.40, and α uses ⟨√m⟩² = 0.40. With a mean phonon of 18 meV, α is 0.77 and the length √(ħ/2mω) is 23.2 Å. The polaron is bound by 13.9 meV, and its mass is 0.45.", "The f projector that our DFT code uses for Tm was set by agreement with VASP, so the two codes aren't wholly independent here."]}], "notes_on_the_results": {"notes": ["ε∞ is 9.86 and ε₀ is 17.5, and 1/ε∞ − 1/ε₀, as a mean over directions, is 0.0442. The longitudinal polar modes that screen most lie between 16 and 21 meV.", "Electrons, at a point near k = (0, 0, 0.06): the conductivity mass is 0.34, and α uses ⟨√m⟩² = 0.37. Summed over the polar modes, α is 0.76, and with a mean phonon of 18 meV the length √(ħ/2mω) is 23.9 Å. The polaron is bound by 13.6 meV, and its mass is 0.40. With the band's anisotropy, the coupling is taken to add to the polaron's mass as α = 0.84 would in a round band.", "Holes, at Γ: the conductivity mass is 0.40, and α uses ⟨√m⟩² = 0.40. Summed over the polar modes, α is 0.78, and with a mean phonon of 18 meV the length √(ħ/2mω) is 23.1 Å. The polaron is bound by 14.1 meV, and its mass is 0.45.", "With so narrow a calculated gap, ε∞ and a light band's mass can be far off, and the polarons' values with them."]}, "run_times": {"this_property": ["Our DFT code, r²SCAN+rVV10 finite-difference Γ-point phonons with their ground state (8 atoms, 175 k-points): 3.2 min on 16 vCPUs (AMD EPYC).", "Our DFT code, r²SCAN DFPT permittivity and Born charges with their ground state (8 atoms, 175 k-points, 1,400-point k-mesh for the field's response in a reduced basis): 2.9 min on 16 vCPUs (AMD EPYC).", "Our DFT code, r²SCAN+rVV10 single point with band energies, 2 runs (8 atoms, 48 k-points, bands at 49 k-points): 22 to 24 s each on 4 vCPUs (AMD EPYC).", "Together these used 1.7 vCPU-hours."]}}